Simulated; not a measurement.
{"formula": "LuPt2Si2", "space_group": "P4/nmm", "property": "relaxed structure and formation energy", "method": {"name": "r²SCAN", "program": "our DFT code", "known_error": "On alloys and other crystals with few anions or none in our tests, it missed measured formation enthalpies by 0.05 eV per atom and volumes by 1.5% on average. Its competing phases and elements may have used one too. Put on one zero, their energies agreed within 0.13 meV per atom in nine of ten, but about one magnetic run in fifty ended in another state."}, "notes": ["A learned potential took the relaxation's first steps, and DFT finished it. No distortion of lower symmetry was looked for, except any that an order of spins or orbitals brings, so the crystal may be unstable against one.", "The values with spin–orbit coupling rest on a further run, with no atom moved. All the others leave it out. In our tests on six compounds, our DFT code and VASP differed by 0.01 eV per atom on average in the coupling's effect on the formation energy.", "The hull is built from a list of measured and predicted phases of these elements, in the same method. Most of those were relaxed by a learned potential and then loosely by DFT, which in a few left the potential's cell as it was.", "In our tests the cohesive energies of 22 transition metals missed by 0.4 eV per atom on average, and a compound carries its elements' errors in proportion.", "The states at the Fermi level are averaged over about 0.1 eV.", "A label such as Pt1 counts that element's sites, in the structure's order.", "The formation energy is relative to hcp Lu (ferromagnetic in r²SCAN, unlike the real metal; the moments lower it by about 25 meV per atom), fcc Pt and diamond Si."], "caution": "Some of these results are doubtful; see the notes after them.", "structure": {"origin_choice": 2, "cell": {"a": 4.091, "c": 10}, "sites": [["Lu", "2c", 0.25, 0.25, 0.2489], ["Pt", "2a", 0.75, 0.25, 0], ["Pt", "2c", 0.25, 0.25, 0.6279], ["Si", "2b", 0.75, 0.25, 0.5], ["Si", "2c", 0.25, 0.25, 0.8632]], "relaxed_in": "r²SCAN", "before_relaxation": {"source": "a calculated one from the Open Quantum Materials Database", "space_group": "P4/nmm", "origin_choice": 2, "cell": {"a": 4.128, "c": 9.969}, "sites": [["Lu", "2c", 0.25, 0.25, 0.2497], ["Pt", "2a", 0.75, 0.25, 0], ["Pt", "2c", 0.25, 0.25, 0.628], ["Si", "2b", 0.75, 0.25, 0.5], ["Si", "2c", 0.25, 0.25, 0.8636]]}}, "values": {"formation_energy_eV_per_atom": -1.08, "energy_above_hull_meV_per_atom": 0, "cohesive_energy_eV_per_atom": 6.09, "band_gap_eV": 0.0, "states_at_fermi_level_per_eV_per_atom": 0.45, "unenhanced_sommerfeld_coefficient_mJ_per_K2_per_mol_of_atoms": 1.07, "density_g_per_cm3": 12.33, "volume_Å3_per_atom": 16.74, "magnetic_order": "none", "formation_energy_with_spin_orbit_eV_per_atom": -1.069, "band_gap_with_spin_orbit_eV": 0.0, "states_at_fermi_level_with_spin_orbit_per_eV_per_atom": 0.47, "dimensions_of_bonding": 3, "is_polar": false, "nearest_neighbours_Å": {"Pt–Si": 2.35, "Lu–Si": 3.1}, "neighbours": {"Lu": "8 Si (4 at 3.10 and 4 at 3.24 Å) and 8 Pt (4 at 3.14 and 4 at 3.22 Å) [1 more Si at 3.86 Å]", "Pt1": "4 Si at 2.46 Å, 4 Pt at 2.89 Å and 4 Lu at 3.22 Å", "Pt2": "5 Si (1 at 2.35 and 4 at 2.41 Å) and 4 Lu at 3.14 Å", "Si1": "4 Pt at 2.41 Å, 4 Si at 2.89 Å and 4 Lu at 3.24 Å", "Si2": "5 Pt (1 at 2.35 and 4 at 2.46 Å) and 4 Lu at 3.10 Å"}, "lowest_mixture_of_other_formulas": [{"formula": "Lu5Pt9Si7", "space_group": "P-6", "share_of_atoms": 0.6, "formation_energy_eV_per_atom": -1.197, "structure_is_by_analogy": true}, {"formula": "Lu2Pt3Si5", "space_group": "Ibam", "share_of_atoms": 0.286, "formation_energy_eV_per_atom": -0.935, "structure_is_by_analogy": true}, {"formula": "PtSi", "space_group": "Pnma", "share_of_atoms": 0.114, "formation_energy_eV_per_atom": -0.69, "structure_is_from": "the Materials Project"}], "energy_above_that_mixture_meV_per_atom": -16}, "measured": ["Measured on LuSi2Pt2 (I4/mmm): volume 16.67 Å³/atom (diffraction)."], "notes_on_the_results": {"notes": ["In a separate calculation of its elastic constants at 0 K, a strain lowered the structure's energy, so it came out mechanically unstable. These values are for it undistorted.", "Another structure of this formula, one built by analogy with a form of LaPt₂Ge₂, in space group P2_1/c, lies 5 meV per atom above the crystal, which counts as a tie, and has nearly the same volume.", "The relaxed crystal is itself among the listed phases, one built by analogy with a form of ErPt₂Si₂.", "No lower state came from starting with parallel or opposed spins."]}, "run_times": {"relaxation_and_ground_state": ["Our DFT code, r²SCAN single point, 10 runs: from 8 s (10 atoms, 196 k-points, light settings) to 37 s (20 atoms, 98 k-points, spin-polarised, light settings) on 4 vCPUs (AMD EPYC), summing to 2.8 min.", "Our DFT code, r²SCAN single point, 2 runs (20 atoms, spin-polarised, light settings): 16 s (108 k-points) and 23 s (100 k-points) on 16 vCPUs (AMD EPYC).", "Our DFT code, r²SCAN relaxation (10 atoms, 256 k-points, 6 steps): 10 s on 16 vCPUs (AMD EPYC).", "Our DFT code, r²SCAN single point with band energies (10 atoms, 256 k-points, bands at 148 k-points): 10 s on 16 vCPUs (AMD EPYC).", "Our DFT code, r²SCAN single point with density of states (10 atoms, 147 k-points, 1,176-point k-mesh for the density of states): 20 s on 4 vCPUs (AMD EPYC).", "Our DFT code, r²SCAN+SOC single point with density of states (10 atoms, 147 k-points, 1,176-point k-mesh for the density of states): 22 s on 16 vCPUs (AMD EPYC).", "Together these used 34 vCPU-minutes."]}}